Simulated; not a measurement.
{"formula": "Sc2CrMn3", "space_group": "C2", "property": "magnetic ground state among collinear orders", "method": {"name": "r²SCAN", "program": "dft", "known_error": "On metals of V to Ni other than oxides and halides in our tests, it told rightly whether a magnet has a net moment or is an antiferromagnet in 82 of 96, made strong magnets' net moments 14% too large on average, and gave moments to 13 of 22 that have no magnetic order. Its competing phases and elements may have used any of our builds. Put on one zero, their energies agreed within 0.13 meV per atom in nine of ten, but about one magnetic run in fifty ended in another state."}, "notes": ["The moments are spins alone, and a site's is that within a sphere whose radius is about 0.4 of its atom's shortest bond.", "A label such as Mn2 counts that element's sites, in the structure's order.", "r²SCAN puts the magnetic metals Cr, Fe and Co too low in energy beside many of their compounds, so one that has been made can seem unstable, most of all where that element is among its competing phases.", "Plain r²SCAN's moments in the antiferromagnetic metals that we tested were about right where the measured ones are large, but 1 to 2 μB too high where those are about 2 μB or less. Plain r²SCAN also gives moments, small or large, to many metals that have no magnetic order.", "r²SCAN's large moments on Mn made several metals' volumes over 5% too large in our tests."], "caution": "Some of these results are doubtful; see the notes after them.", "structure": {"cell": {"a": 9.231, "b": 5.268, "c": 5.281, "beta": 124.8}, "sites": [["Sc", "4c", 0.1254, 0, 0.8724], ["Cr", "2a", 0, 0.4747, 0], ["Mn", "2b", 0, 0.5113, 0.5], ["Mn", "4c", 0.2468, 0.245, 0.4779]], "relaxed_in": "r²SCAN", "starting_structure": "a calculated one from the Alexandria database"}, "values": {"magnetic_order": "antiferromagnetic", "kind_of_order_is_decided_in_this_method": true, "net_moment_μB_per_formula_unit": 0.0, "site_moments_μB": {"Sc": [0.04, -0.04], "Cr": [3.17, -3.17], "Mn2": [3.58, -3.58], "Mn1": [3.58, -3.58]}, "list_of_orders": [{"order": "the ground state's order (spins opposed in 2/3 of the Mn–Mn pairs at 2.65 Å, 2/3 of the Cr–Mn pairs at 2.65 Å and 1/3 at 4.59 Å)", "energy_meV_per_magnetic_atom": -374}, {"order": "Cr opposed to Mn (spins opposed in none of the Mn–Mn pairs at 2.65 Å, all of the Cr–Mn pairs at 2.65 Å and all at 4.59 Å)", "energy_meV_per_magnetic_atom": -368}, {"order": "spins opposed in 2/3 of the Mn–Mn pairs at 2.65 Å, 2/3 of the Cr–Mn pairs at 2.65 Å and 2/3 at 4.59 Å", "energy_meV_per_magnetic_atom": -363}, {"order": "parallel spins on Cr and Mn with Sc opposed", "energy_meV_per_magnetic_atom": 0}]}, "ground_state": {"method": "r²SCAN", "program": "dft", "energy_above_hull_meV_per_atom": 18}, "notes_on_the_results": {"notes": ["By their coarse meshes of k-points, the list's energies can be several meV off.", "The crystal's relaxation began in space group R-3m with 6 atoms in the primitive cell, and didn't keep that symmetry.", "Spins are opposed in all of the Cr–Mn2 pairs at 2.54 Å and in all of the Mn1–Mn2 pairs at 2.58 Å.", "This is the lowest state found from 24 collinear starts. The list's distances and energies, per Cr or Mn atom, are from rougher runs with fewer k-points, on one structure close to the final one. With the two compared states relaxed and with the full k-points, this state lies 17.9 meV per Cr or Mn atom below the state that parallel spins led to. Some spins of a parallel start turned over by themselves, so there is no relaxed parallel state to compare with. The list leaves out further states, from −326 up.", "By our own fit to the orders' energies, the couplings compete. So a non-collinear order, which this search leaves out, may be lower."]}}